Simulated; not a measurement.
{"formula": "Li4U3TiS8", "space_group": "R-3m", "property": "band gap", "method": {"name": "HSE06, without phonons or spin–orbit coupling", "program": "dft", "known_error": "In our tests HSE06 and r²SCAN disagreed on which magnets are half-metals, as on Co₂MnSi and Co₂FeSi, and we have no test of one spin's gap against measurement."}, "notes": ["HSE06 exaggerates a metal's splitting of the spins, and can make a half-metal of one that really has no such gap, or no moments.", "The calculation keeps the crystal's symmetry, so it could miss a gap that needs orbitals or charges to order, or atoms to pair.", "The remaining notes are on the crystal's structure and ground state.", "A partly filled 5f shell has several states in r²SCAN, and a calculation can end in one that is up to 0.1 eV per atom above the lowest, with another gap and another ranking of the magnetic orders.", "The ground state's moments on uranium are the spins alone, without the orbital moments that spin–orbit coupling brings. The real moments on uranium, and their order, may be quite different, or they may vanish.", "r²SCAN puts the filled 5f levels of uranium too high and the empty ones too low, which can close a gap, and then makes its magnetic order unreliable.", "Without a U, r²SCAN can turn an insulating sulfide or selenide with moments into a metal, as r²SCAN did GaV₄S₈ in our tests, though most such metals had no gap in HSE06 either.", "r²SCAN can give a metal moments that are too large, or that the real one lacks, and can choose the wrong order."], "caution": "Some of these results are doubtful; see the notes after them.", "values": {"band_gap_eV": 0.0, "gap_of_one_spin_eV": 3.32}, "structure": {"cell": {"a": 7.733, "c": 18.585}, "sites": [["Li", "3a", 0, 0, 0], ["Li", "9e", 0.5, 0, 0], ["U", "9d", 0.5, 0, 0.5], ["Ti", "3b", 0, 0, 0.5], ["S", "6c", 0, 0, 0.2533], ["S", "18h", 0.1591, 0.8409, 0.5826]], "relaxed_in": "r²SCAN", "starting_structure": "a calculated one from the Alexandria database"}, "ground_state": {"method": "r²SCAN", "program": "dft", "energy_above_hull_meV_per_atom": 51, "band_gap_eV": 0.0, "band_gap_with_spin_orbit_eV": 0.0, "magnetic_order": "ferromagnetic", "kind_of_order_is_decided_in_this_method": false}, "notes_on_the_results": {"notes": ["It is a half-metal in HSE06: the minority spin has a gap of 3.32 eV, with the Fermi level about 2.7 eV above the gap's lower edge.", "HSE06's state is the lower of two that were found with the d or f orbitals filled differently, by 1 meV per atom.", "In r²SCAN it is a half-metal too.", "The remaining notes are on the crystal's structure and ground state.", "The magnetic order is undecided, since the lowest states are too close to rank with confidence.", "The Ti ions lie on a symmetry axis and, by a rough count from the net moment, may have their d level partly filled, and no run started from a Jahn–Teller distortion that alternates from ion to ion. So r²SCAN could have missed a gap that needs such a distortion, or an order of the orbitals or charges.", "Spin–orbit coupling takes the ground state's density of states at the Fermi level from 0.41 to 0.23 per eV per atom."]}, "run_times": {"this_property": ["HSE06 single point with band energies (16 atoms, 4×4×4 k-mesh, bands at 4 k-points, spin-polarised): 11 min on 16 vCPUs (AMD EPYC).", "HSE06 single point with band energies (16 atoms, 4×4×4 k-mesh, bands at 4 k-points, spin-polarised): 4.3 min on 32 vCPUs (Intel Xeon).", "PBEsol+U single point, 7 runs (16 atoms, 2×2×2 k-mesh, spin-polarised): 20 s to 2.7 min each on 4 vCPUs (Intel Xeon), summing to 7.7 min.", "PBEsol+U search for the lowest filling of the orbitals (16 atoms, 2×2×2 k-mesh, spin-polarised, light settings): 2.5 min on 4 vCPUs (Intel Xeon).", "HSE06 single point with band energies, with its SCF unconverged, 4 runs (16 atoms, 4×4×4 k-mesh, bands at 4 k-points, spin-polarised): 2.2 to 4.7 min each on 32 vCPUs (Intel Xeon), summing to 13 min.", "Together these used 13 vCPU-hours."]}}